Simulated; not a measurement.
{"formula": "MgTe2", "space_group": "Pa-3", "property": "Seebeck coefficient against doping and temperature", "of": {"carriers": "electrons"}, "method": {"name": "Boltzmann equation at a constant relaxation time, on HSE06's bands with spin–orbit coupling, as our own script fitted them to its levels and r²SCAN's", "program": "The DFT code and BoltzTraP2 26.3.1"}, "notes": ["BoltzTraP2 interpolated the bands from 146 k-points that symmetry leaves distinct, and misses further points near the edges by about 2 meV.", "Each mass is that of one parabolic band with as many electrons and the same conductivity or Seebeck coefficient.", "While one sign of carrier conducts, the coefficient depends on how the relaxation time changes with energy, and not on its length. The second set of values has scattering in proportion to the density of states, which in doped crystals missed measurements by more, nearly always falling short, and sometimes had the wrong sign.", "The highest power factor is sought among the dopings of 10¹⁷ to 10²¹ per cm³ that give the coefficient the carriers' own sign, and leave the Fermi level within 0.5 eV of the gap.", "Doping only moves the Fermi level in the static crystal's bands, which is crude at 10²¹ per cm³. Phonon drag and polarons are left out, and whether the crystal can be so doped or so heated isn't calculated.", "The remaining notes are on the crystal's structure and ground state.", "The gap in r²SCAN+rVV10 is typically 20 to 30% too narrow, by our tests."], "caution": "Some of these results are doubtful; see the notes after them.", "structure": {"cell": {"a": 7.044}, "sites": [["Mg", "4a", 0, 0, 0], ["Te", "8c", 0.3868, 0.3868, 0.3868]], "relaxed_in": "r²SCAN+rVV10", "starting_structure": "a measured one from the Crystallography Open Database"}, "values": {"net_doping_per_cm3": [1e+18, 1e+19, 1e+20, 1e+21], "seebeck_coefficient_microvolt_per_K": {"300 K": [-431, -247, -150, -57], "600 K": [-625, -430, -256, -113], "900 K": [-721, -523, -331, -162]}, "seebeck_coefficient_with_scattering_by_density_of_states_microvolt_per_K": {"300 K": [-345, -158, -12, 13], "600 K": [-478, -283, -105, 6], "900 K": [-577, -380, -189, -36]}, "conductivity_over_relaxation_time_1e18_per_ohm_m_s": {"300 K": [0.048, 0.46, 3.8, 24], "600 K": [0.029, 0.29, 2.6, 17], "900 K": [0.018, 0.18, 1.7, 13]}, "undoped_seebeck_coefficient_microvolt_per_K": {"900 K": 435}, "undoped_seebeck_coefficient_with_scattering_by_density_of_states_microvolt_per_K": {"900 K": -56}, "undoped_conductivity_over_relaxation_time_1e18_per_ohm_m_s": {"900 K": 0.00026}, "undoped_carriers_of_each_sign_per_cm3": {"900 K": 4600000000000000.0}, "fermi_level_above_the_conduction_band_bottom_eV": {"300 K": [-0.06, 0.01, 0.1, 0.22], "600 K": [-0.21, -0.09, 0.03, 0.18], "900 K": [-0.42, -0.25, -0.06, 0.14]}, "conductivity_mass_in_electron_masses": {"300 K": [0.59, 0.61, 0.75, 1.2], "600 K": [0.96, 0.98, 1.1, 1.7], "900 K": [1.6, 1.6, 1.7, 2.2]}, "seebeck_mass_in_electron_masses": {"300 K": [0.62, 0.66, 1.3, 1.9], "600 K": [1.4, 1.4, 1.7, 2.1], "900 K": [1.9, 2.0, 2.0, 2.3]}, "highest_power_factor_over_relaxation_time_1e10_W_per_m_K2_s": {"300 K": 15, "600 K": 25, "900 K": 33}, "doping_at_that_power_factor_per_cm3": {"300 K": 4e+20, "600 K": 5e+20, "900 K": 9e+20}, "seebeck_coefficient_at_that_power_factor_microvolt_per_K": {"300 K": -111, "600 K": -158, "900 K": -172}, "gap_of_these_bands_eV": 1.73}, "ground_state": {"method": "r²SCAN+rVV10", "program": "dft", "energy_above_hull_meV_per_atom": 0, "magnetic_order": "none"}, "notes_on_the_results": {"notes": ["The bands are r²SCAN's, corrected by a fit to HSE06's own levels at 34 k-points. Near the edges the fit misses a point that is left out of it by about 3 meV, on average.", "The bands have a gap of 1.73 eV, against a gap of 1.29 eV in r²SCAN with spin–orbit coupling.", "Within 0.3 eV of their bottom, the conduction bands have minima at Γ (one valley) and at a point near k = (0.27, 0.27, 0.25) (8 valleys, 0.13 eV higher). Here k is in the reciprocal axes of the conventional cell. Valleys with a barrier of under 15 meV between them count as one.", "The undoped values hang on the gap, and the coefficient above all on the assumption that electrons and holes have the same relaxation time. At 900 K the two sets disagree even in its sign, so the bands alone don't settle it. At 900 K they hold only for a perfect crystal, since a real one's defects can outnumber so few carriers. At 900 K the coefficient can be tens of μV/K off, since the sums count no state over 18 kT from the Fermi level. At 300 and 600 K the gap is too wide for the sums to give them."], "on_the_method": {"known_error": "In our only tests with gaps over 1 eV in r²SCAN, on three oxides and TiCoSb, whose gaps reach 2.2 eV, it fell short of all 14 measured coefficients, typically by a third."}}, "run_times": {"this_property": ["r²SCAN single point, 2 runs (12 atoms): 5 s (32 k-points) and 13 s (108 k-points) on 4 vCPUs.", "r²SCAN single point with band energies, 2 runs (12 atoms, 32 k-points): 7 s (bands at 9 k-points) and 11 s (bands at 33 k-points) on 4 vCPUs.", "r²SCAN+SOC single point with band energies, 6 runs (12 atoms, 32 k-points): from 9 s (bands at 4 k-points) to 42 s (bands at 82 k-points) on 16 vCPUs (AMD EPYC), summing to 2.1 min.", "Gaussian-process model of a hybrid's correction to the bands, 3 runs: 2 s each on 4 vCPUs (AMD EPYC), summing to 6 s.", "HSE06+SOC single point with band energies, 5 runs (12 atoms, 3×3×3 k-mesh, bands at 6 k-points, light settings): 78 s to 1.9 min each on 32 vCPUs (AMD EPYC), summing to 8.1 min.", "BoltzTraP2, band interpolation and Boltzmann transport (12 atoms, 9 bands, 146 irreducible k-points): 5 s on 4 vCPUs (AMD EPYC).", "BoltzTraP2, band interpolation and search for valleys (12 atoms, 9 bands, 146 irreducible k-points): 3 s on 4 vCPUs (AMD EPYC).", "Together these used 4.9 vCPU-hours."]}}